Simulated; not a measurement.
{"material": "amorphous As₁₆Se₈₄", "nominal_atomic_percent": {"As": 16.0, "Se": 84.0}, "how_its_cells_were_made": "A learned potential (a NEP) cooled 6 melts of about 100 atoms (starting temperature 1200 K) at 0.7 K/ps, under 0.3 GPa, and another, PET-MAD, annealed them. VASP, in r²SCAN+rVV10 without spin, then relaxed each glass's atoms and volume at 0 K. The melts were cooled under a load, which was chosen to bring six trial glasses near their measured densities. So fast a quench leaves more disorder than a real glass has, and the composition may really crystallise or unmix.", "cell": "Number 1 of 6. One cell's values scatter about the glass's.", "atoms_in_the_cell": {"As": 16, "Se": 84}, "structure": {"method": "A learned potential's quench, last relaxed in r²SCAN+rVV10 by our DFT code.", "cubic_cell_side_angstrom": 14.45, "positions_angstrom": {"As": [[11.83, 0.93, 9.55], [3.41, 2.37, 9.08], [10.58, 1.31, 4.94], [5.87, 8.35, 7.83], [0.23, 12.32, 0.05], [7.69, 10.28, 1.29], [11.59, 11.77, 13.51], [12.41, 1.45, 13.05], [11.43, 8.13, 1.74], [1.53, 1.24, 5.14], [7.51, 9.23, 4.91], [5.42, 3.21, 1.06], [13.63, 3.82, 5.89], [11.76, 1.46, 2.0], [0.69, 0.7, 1.97], [5.89, 6.06, 12.94]], "Se": [[13.95, 10.0, 5.77], [3.65, 13.06, 4.85], [5.21, 3.35, 13.0], [11.56, 9.26, 10.89], [13.64, 12.17, 12.31], [14.18, 6.8, 8.36], [6.02, 2.73, 4.83], [7.72, 0.79, 2.03], [6.6, 13.16, 2.47], [4.98, 12.9, 13.43], [5.8, 9.15, 10.1], [4.64, 5.28, 1.96], [2.16, 10.81, 10.3], [7.75, 3.95, 0.93], [10.41, 13.33, 12.15], [12.4, 14.37, 4.75], [2.85, 8.42, 1.1], [13.17, 10.86, 3.65], [1.44, 0.02, 14.28], [8.18, 3.62, 4.56], [5.51, 4.96, 7.69], [8.67, 1.48, 8.11], [2.46, 9.35, 3.21], [9.77, 10.68, 2.57], [1.01, 6.46, 10.29], [1.57, 3.5, 5.96], [2.32, 2.31, 11.24], [4.63, 13.47, 1.26], [2.67, 1.56, 2.99], [4.57, 10.61, 13.18], [4.85, 4.66, 5.43], [12.48, 6.26, 0.61], [0.5, 3.09, 9.91], [2.34, 4.82, 2.01], [8.76, 13.85, 6.98], [13.88, 6.57, 12.03], [3.97, 7.94, 4.42], [6.63, 5.71, 10.66], [3.33, 8.55, 8.02], [7.69, 7.87, 0.86], [3.53, 4.79, 8.91], [13.0, 4.78, 8.05], [4.93, 12.98, 9.12], [10.86, 2.33, 7.86], [9.17, 7.47, 13.47], [10.66, 2.26, 14.45], [7.26, 2.34, 12.73], [12.32, 7.28, 5.33], [9.06, 11.05, 4.76], [5.91, 0.1, 10.56], [10.36, 5.57, 14.14], [4.01, 7.14, 12.37], [14.06, 2.92, 1.39], [6.33, 10.42, 6.64], [2.62, 13.01, 9.72], [12.2, 9.88, 8.68], [13.53, 8.89, 12.14], [8.51, 4.34, 10.82], [11.84, 12.18, 8.66], [7.86, 5.25, 2.92], [6.09, 9.96, 2.98], [13.61, 9.0, 2.27], [5.79, 2.14, 9.37], [3.51, 0.49, 6.28], [14.07, 5.87, 4.68], [8.12, 9.65, 10.44], [8.03, 10.54, 12.66], [12.54, 12.9, 1.04], [14.15, 3.15, 13.54], [9.43, 12.3, 8.59], [10.19, 6.08, 10.45], [14.15, 1.16, 8.82], [8.68, 8.29, 7.77], [9.89, 6.37, 8.17], [0.76, 11.7, 6.74], [9.75, 14.41, 3.0], [8.17, 12.89, 12.83], [3.05, 11.29, 6.26], [2.26, 10.58, 12.66], [1.46, 6.58, 0.64], [2.76, 7.13, 6.23], [11.25, 3.25, 3.47], [10.6, 7.02, 3.79], [11.59, 2.67, 11.16]]}}, "density": {"method": "The volume that VASP's r²SCAN+rVV10 gave after the learned potential's quench.", "known_error": "It was about 4% under the measured density in 32 chalcogenide glasses and films.", "g_per_cm3": 4.31}, "thermal_conductivity": {"method": "Calculated by the harmonic theory of Allen and Feldman, in r²SCAN+rVV10 without spin, by our plane-wave PAW DFT code. That relaxed the cell's atoms again at its volume, to 0.003 eV/Å, and found its force constants by perturbation theory, at 300 eV and Γ. They were interpolated to 4×4×4 wavevectors. The long-ranged forces of the Born charges are left out in this cell, where the filled and empty levels at that k-point, which may be a defect's, lie within 0.5 eV, and the levels there are smeared by 0.05 eV. A mode's diffusivity sums its couplings to the others by the heat flux, and we gave that sum's delta function a Gaussian's standard deviation of 0.34 meV, which is four spacings of the lower half of the modes. The modes have Bose–Einstein statistics, and the structure is frozen at every temperature. Anharmonicity, the long free paths of sound waves, any electrons' heat and a film's interfaces are left out.", "known_error": "It usually reads low, and it failed its check on changes. For about 35 chalcogenide glasses and films at room temperature, it gave a median of about 0.75 of the measured value, and 0.6 to 1.15 for eight in ten. Most bulk selenides read about 0.7, as did Ge₂Sb₂Te₅, the best-measured film, while one laboratory's films and two Te-rich glasses mostly read high. It followed the changes among bulk Ge–Ga–Se glasses, but among like tellurides it did worse than assuming none. Other temperatures are unchecked, and many such glasses soften or crystallise below 600 K.", "at_300_k_w_per_m_k": 0.136, "along_x_y_and_z_at_300_k_w_per_m_k": [0.131, 0.123, 0.153], "by_temperature_w_per_m_k": {"100 K": 0.125, "150 K": 0.131, "200 K": 0.134, "250 K": 0.135, "300 K": 0.136, "400 K": 0.136, "500 K": 0.137, "600 K": 0.137}}, "run_times": ["r²SCAN+rVV10 relaxation, perturbation theory and Allen–Feldman sums in our DFT code (100 atoms): 1,071 s on 16 vCPUs (AMD EPYC)."]}